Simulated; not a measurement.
{"formula": "CsV(SO4)2", "space_group": "P-3", "property": "dielectric response", "method": {"name": "r²SCAN+U (U = 1 eV on V) finite displacements for the vibrations and the Born charges, by forces and Berry phases, and HSE06 perturbation theory for the electronic permittivity, at 0 K, in its magnetic order", "program": "dft", "known_error": "In our tests of this method on magnetic insulators in which HSE06 gave a value, most of them with a U, the electronic permittivity was typically 5% from the measured one (12 crystals, whose mean errors reached 10%), and the static one typically 7% (15, many measured at room temperature, whose mean errors reached 21%)."}, "notes": ["Perturbation theory here doesn't take r²SCAN with spin, so the electronic permittivity is HSE06's, on the same structure.", "The indices and the reflectance, at normal incidence, hold well below the gap and above the vibrations, and the polarisability is by Clausius and Mossotti's relation. A single permittivity is a mean over directions, and the single index and the reflectance follow from the mean electronic permittivity. The principal indices are listed lowest first, and the birefringence is their spread.", "Tensors have x along a and y in the plane of a and b, and a Born tensor is that of the atom at its site's listed position, with a row for each direction of the field. An element's sites are numbered in the structure's order.", "The listed frequencies are harmonic, at Γ and transverse, with each degenerate set given once. Stability away from Γ wasn't calculated.", "The remaining notes are on the crystal's structure and ground state.", "In our tests on oxides, the gap in r²SCAN with a U missed measured ones by 0.5 eV on average, and was about as often too wide as too narrow.", "r²SCAN+U can choose the wrong magnetic order, or give one to a crystal that really has none."], "caution": "The crystal's structure or ground state is in some doubt; see the notes after the results.", "structure": {"cell": {"a": 4.898, "c": 8.845}, "sites": [["Cs", "1a", 0, 0, 0], ["V", "1b", 0, 0, 0.5], ["S", "2d", "1/3", "2/3", 0.3102], ["O", "2d", "1/3", "2/3", 0.1459], ["O", "6g", 0.0713, 0.3614, 0.3666]], "relaxed_in": "r²SCAN+U (U = 1 eV on V)", "starting_structure": "a calculated one from the Materials Project"}, "values": {"static_permittivity": 6.41, "electronic_permittivity": 2.63, "ionic_permittivity": 3.78, "refractive_index": 1.62, "principal_refractive_indices": [1.594, 1.635, 1.635], "birefringence": 0.041, "reflectance_below_the_gap": 0.056, "electronic_polarisability_Å3_per_formula_unit": 15.4, "static_permittivity_tensor": [[6.42, 0, 0], [0, 6.42, 0], [0, 0, 6.4]], "electronic_permittivity_tensor": [[2.67, 0, 0], [0, 2.67, 0], [0, 0, 2.54]], "born_charges_e": [{"site": "Cs", "mean": 1.38, "tensor": [[1.3, 0.02, 0], [-0.02, 1.3, 0], [0, 0, 1.54]]}, {"site": "V", "mean": 3.88, "tensor": [[4.26, 0.58, 0], [-0.58, 4.26, 0], [0, 0, 3.11]]}, {"site": "S", "mean": 4.15, "tensor": [[4.36, -0.83, 0], [0.83, 4.36, 0], [0, 0, 3.74]]}, {"site": "O1", "mean": -1.51, "tensor": [[-1.14, 0.1, 0], [-0.1, -1.14, 0], [0, 0, -2.26]]}, {"site": "O2", "mean": -1.76, "tensor": [[-1.02, -0.08, 0.03], [-0.37, -2.98, 0.98], [0.07, 0.73, -1.27]]}], "infrared_active_frequencies_cm-1": [66, 67, 157, 232, 303, 412, 454, 575, 652, 1017, 1025, 1190], "permittivity_that_each_adds": [0.42, 0.94, 0.12, 0.05, 1.31, 0.12, 0.1, 0.04, 0.06, 0.02, 0.49, 0.11], "other_optical_frequencies_cm-1": [116, 177, 190, 313, 460, 585, 640, 987, 1030, 1270], "highest_polar_longitudinal_frequency_cm-1": 1273}, "ground_state": {"method": "r²SCAN+U", "program": "dft", "energy_above_hull_meV_per_atom": 0, "magnetic_order": "ferromagnetic", "kind_of_order_is_decided_in_this_method": false}, "notes_on_the_results": {"notes": ["Of the 3.78 that the ions add to the mean permittivity, 1.31 comes from the vibration at 303 cm⁻¹ (kinetic energy 65% V and 32% O), 0.94 from that at 67 cm⁻¹ (64% Cs and 22% O) and 0.49 from that at 1025 cm⁻¹ (58% O and 41% S). The lowest vibration that adds 0.1 or more is at 66 cm⁻¹ (61% Cs and 22% O), and adds 0.42. The polar vibrations' mean frequency, weighted by what each adds and taken over inverse squares, is 107 cm⁻¹.", "The lowest optical vibration's kinetic energy is 61% Cs and 22% O, and the highest one's 55% O and 45% S.", "The structure's symmetry forbids piezoelectricity.", "For comparison, the crystal was relaxed again and calculated wholly in PBEsol, with a U of 2.4 eV on V. Its volume there is 0.6% smaller. Its gap on the k-mesh is then 1.55 eV. That gives a mean electronic permittivity of 2.96 and a static one of 7.28, with the lowest vibration at 61 cm⁻¹. That relaxation, and any run in PBEsol with phonons or Berry phases, count in this record's times, but not in its values.", "The remaining notes are on the crystal's structure and ground state.", "The magnetic order is undecided, since the lowest states are too close to rank with confidence."]}, "run_times": {"this_property": ["r²SCAN+U finite-difference Γ-point phonons with their ground state (12 atoms, 75 k-points, spin-polarised): 1.7 min on 16 vCPUs (AMD EPYC).", "r²SCAN+U single point with Berry-phase polarisation (12 atoms, 144 k-points, spin-polarised): 17 s on 4 vCPUs (AMD EPYC).", "r²SCAN+U single point with Berry-phase polarisation, 12 runs (12 atoms, 144 k-points, spin-polarised): 17 to 24 s each on 16 vCPUs (AMD EPYC), summing to 4.2 min.", "HSE06 single point (12 atoms, 32 k-points, spin-polarised): 53 s on 16 vCPUs (AMD EPYC).", "HSE06 DFPT permittivity and Born charges with their ground state (12 atoms, 32 k-points, further k-points of its own for the field's response, spin-polarised): 87 s on 32 vCPUs (AMD EPYC).", "PBEsol+U single point, 5 runs (12 atoms, spin-polarised): from 6 s (75 k-points) to 19 s (243 k-points) on 4 vCPUs (AMD EPYC), summing to 47 s.", "PBEsol+U search for the lowest filling of the orbitals, 2 runs (12 atoms, 18 k-points, spin-polarised, light settings): 4 to 18 s each on 4 vCPUs (AMD EPYC).", "PBEsol+U relaxation (12 atoms, 75 k-points, spin-polarised, 6 steps): 10 s on 16 vCPUs (AMD EPYC).", "PBEsol+U single point with band energies, 2 runs (12 atoms, 243 k-points, spin-polarised): 7 s (bands at 97 k-points) and 10 s (bands at 36 k-points) on 16 vCPUs (AMD EPYC).", "PBEsol+U single point with band energies (12 atoms, 243 k-points, bands at 21 k-points, spin-polarised): 18 s on 4 vCPUs (AMD EPYC).", "PBEsol+U DFPT Γ-point phonons, permittivity and Born charges with their ground state (12 atoms, 96 k-points, further k-points of its own for the field's response, spin-polarised): 56 s on 16 vCPUs (AMD EPYC).", "Together these used 3.1 vCPU-hours."]}}